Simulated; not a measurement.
{"formula": "Ti4AlC2Se", "space_group": "P-6m2", "property": "relaxed structure and formation energy", "method": {"name": "r²SCAN", "program": "dft", "known_error": "On alloys and other crystals with few anions or none in our tests, it missed measured formation enthalpies by 0.05 eV per atom and volumes by 1.5% on average. Its competing phases and elements may have used any of our builds. Put on one zero, their energies agreed within 0.13 meV per atom in nine of ten, but about one magnetic run in fifty ended in another state."}, "notes": ["A learned potential took the relaxation's first steps, and DFT finished it. No distortion of lower symmetry was looked for, except any that an order of spins or orbitals brings, so the crystal may be unstable against one.", "The hull is built from a list of measured and predicted phases of these elements, in the same method. Most of those were relaxed by a learned potential and then loosely by DFT, which in a few left the potential's cell as it was.", "In our tests the cohesive energies of 22 transition metals missed by 0.4 eV per atom on average, and a compound carries its elements' errors in proportion.", "The states at the Fermi level are averaged over about 0.1 eV.", "A label such as Ti1 counts that element's sites, in the structure's order.", "Our list of phases has no other structure of this formula, so none was compared."], "structure": {"cell": {"a": 3.161, "c": 12.654}, "sites": [["Ti", "2g", 0, 0, 0.3543], ["Ti", "2h", "1/3", "2/3", 0.1775], ["Al", "1a", 0, 0, 0], ["C", "2i", "2/3", "1/3", 0.2651], ["Se", "1d", "1/3", "2/3", 0.5]], "relaxed_in": "r²SCAN", "before_relaxation": {"source": "a calculated one from the Open Quantum Materials Database", "space_group": "P-6m2", "cell": {"a": 3.169, "c": 12.664}, "sites": [["Ti", "2g", 0, 0, 0.3537], ["Ti", "2h", "1/3", "2/3", 0.1767], ["Al", "1a", 0, 0, 0], ["C", "2i", "2/3", "1/3", 0.264], ["Se", "1d", "1/3", "2/3", 0.5]]}}, "values": {"formation_energy_eV_per_atom": -0.98, "energy_above_hull_meV_per_atom": 26, "cohesive_energy_eV_per_atom": 5.99, "band_gap_eV": 0.0, "states_at_fermi_level_per_eV_per_atom": 0.23, "unenhanced_sommerfeld_coefficient_mJ_per_K2_per_mol_of_atoms": 0.55, "density_g_per_cm3": 4.88, "volume_Å3_per_atom": 13.68, "magnetic_order": "none", "dimensions_of_bonding": 3, "is_polar": false, "nearest_neighbours_Å": {"Ti–C": 2.13, "Ti–Se": 2.59, "Ti–Al": 2.89}, "neighbours": {"Ti1": "3 C at 2.15 Å, 3 Se at 2.59 Å and 9 Ti (3 at 2.89 and 6 at 3.16 Å) [TiC₃Se₃ octahedron, angles 75 to 95°]", "Ti2": "3 C at 2.13 Å, 9 Ti (3 at 2.89 and 6 at 3.16 Å) and 3 Al at 2.89 Å", "Al": "6 Ti at 2.89 Å and 6 Al at 3.16 Å [anticuboctahedron]", "C": "6 Ti (3 at 2.13 and 3 at 2.15 Å)", "Se": "6 Ti at 2.59 Å"}, "lowest_mixture_of_other_formulas": [{"formula": "Ti2AlC", "space_group": "P6_3/mmc", "share_of_atoms": 0.5, "formation_energy_eV_per_atom": -0.792, "structure_is_from": "the Materials Project"}, {"formula": "Ti2CSe", "space_group": "P6_3/mmc", "share_of_atoms": 0.5, "formation_energy_eV_per_atom": -1.22, "structure_is_by_analogy": true}], "energy_above_that_mixture_meV_per_atom": 26}, "notes_on_the_results": {"notes": ["Through its 3 C and 3 Se, Ti1 shares a face with 1 Ti, edges with 9 Ti, and corners with 9 Ti (Ti–C/Se–Ti 139 to 180°). Through its 3 C, Ti2 shares edges with 3 Ti, and corners with 9 Ti (Ti–C–Ti 95 to 180°). That count leaves out Al.", "The formation energy is relative to ω-Ti (lower in r²SCAN than its usual form), fcc Al, graphite and trigonal Se.", "No lower state came from starting with parallel spins."]}, "run_times": {"relaxation_and_ground_state": ["The learned potential PET-MAD, first guess at the structure, which DFT may not use (8 atoms): 12 s on 4 vCPUs (Intel Xeon).", "r²SCAN single point, 5 runs (8 atoms): from 8 s (363 k-points, light settings) to 19 s (1,024 k-points) on 4 vCPUs (AMD EPYC), summing to 63 s.", "r²SCAN relaxation (8 atoms, 432 k-points, 6 steps): 18 s on 4 vCPUs (AMD EPYC).", "r²SCAN single point with band energies (8 atoms, 588 k-points, bands at 204 k-points): 25 s on 4 vCPUs (AMD EPYC).", "Together these used 7.9 vCPU-minutes."]}}